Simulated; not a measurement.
{"formula": "Sc3NbPt12", "space_group": "P4/mmm", "property": "optical response and colour of a metal", "method": {"name": "r²SCAN", "program": "dft", "known_error": "In our tests on 21 metals, its reflectance near 633 nm missed the measured one by 4 percentage points in the median, but by 19 to 28 in copper, TiN and AuAl₂, and in an earlier test by 38 in VN."}, "notes": ["The spectrum is that of independent particles, without local fields or spin–orbit coupling. The free electrons' damping isn't calculated, but taken as 0.1 eV. The transitions between bands are smeared by 0.1 eV, and their lifetimes, which would smooth peaks and dips, are left out.", "A reflectance is a flat surface's at normal incidence, and the colour is that of its mirror reflection in daylight. They and ε are means over polarisations. The film is free-standing and has that mean ε, and the sunlight is AM1.5G. The sphere is far smaller than the wavelength, and a value for a range is a mean over photon energy.", "The lowest plasmon is taken as the first energy at which ε₁ rises through zero with an ε₂ under 2, or under 5 if that zero is sharp. The strongest peak of energy loss can lie far higher. Over 8 eV ε₁ often grazes zero, so the plasmon can be many eV wide, and another zero could have counted. Its energy hasn't been tested against measurement."], "values": {"unscreened_plasma_energy_of_free_electrons_eV": 3.31, "least_unscreened_plasma_energy_over_polarisations_eV": 3.2, "polarisation_of_plasmon_and_onset": "none, as they are those of the mean ε", "lowest_plasmon_eV": 12.26, "interband_onset_eV": null, "reflectance_percent": {"450 nm": 59, "550 nm": 60, "633 nm": 58, "650 nm": 58}, "permittivity_at_633_nm": {"ε1": 19, "ε2": 35}, "interband_ε2": {"0.5 eV": 25, "0.75 eV": 26, "1 eV": 28, "1.25 eV": 29, "1.5 eV": 29, "2 eV": 36, "3 eV": 29, "5 eV": 8.3}, "colour_CIELAB": {"L*": 82, "a*": -1, "b*": 0, "C*": 1}, "sunlight_absorbed_by_an_opaque_piece_percent": 42, "daylight_through_a_10_nm_film_percent": 11, "width_of_hyperbolic_range_eV": 0.0, "absorption_of_a_small_sphere_in_water_um2_per_um3": {"400 to 700 nm": 7.3, "700 to 1350 nm": 2.9}, "mean_interband_ε2_from_800_to_2500_nm": 28}, "structure": {"cell": {"a": 3.977, "c": 15.913}, "sites": [["Sc", "1a", 0, 0, 0], ["Sc", "2g", 0, 0, 0.2469], ["Nb", "1b", 0, 0, 0.5], ["Pt", "1c", 0.5, 0.5, 0], ["Pt", "1d", 0.5, 0.5, 0.5], ["Pt", "2h", 0.5, 0.5, 0.252], ["Pt", "4i", 0, 0.5, 0.1253], ["Pt", "4i", 0, 0.5, 0.3787]], "relaxed_in": "r²SCAN", "starting_structure": "a guess, made by putting other elements into a known structure and scaling its cell"}, "ground_state": {"method": "r²SCAN", "program": "dft", "energy_above_hull_meV_per_atom": 0, "magnetic_order": "none"}, "notes_on_the_results": {"notes": ["The free electrons' plasma energy is 3.31 eV (3.4 across c and 3.2 along c). The mean ε₁ first rises through zero at 0.52 eV, but with an ε₂ of 33 that is too damped to count as a plasmon. The lowest zero that is sharp, or has little loss, is the plasmon at 12.26 eV.", "Up to 8 eV, the mean ε₂ of the transitions between bands has a local peak of 38 at 2.2 eV. It is already over 1 at 0.3 eV, the lowest energy that is looked at, so no onset is given. A clear window, in which it stays under 1 just above the plasmon, is looked for only where the plasmon lies under 5 eV.", "The absorption of a small sphere of it in water has no strong, clear peak between 0.5 and 5 eV, but rises to 58 μm² per μm³ by 5 eV. The sphere's plasmon needs ε₁ near −3.5 and a small ε₂."]}, "run_times": {"this_property": ["r²SCAN single point with independent-particle optics (16 atoms, 256 k-points, 128-point k-mesh for the optics, 288 bands, k·p interpolation between the k-points): 7.9 min on 4 vCPUs (Intel Xeon)."]}}